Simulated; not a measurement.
{"formula": "BiO2", "space_group": "I4/m", "property": "optical response and colour of a metal", "method": {"name": "r²SCAN", "program": "dft", "known_error": "In our tests on 21 metals, its reflectance near 633 nm missed the measured one by 4 percentage points in the median, but by 19 to 28 in copper, TiN and AuAl₂, and in an earlier test by 38 in VN."}, "notes": ["The spectrum is that of independent particles, without local fields or spin–orbit coupling. The free electrons' damping isn't calculated, but taken as 0.1 eV. The transitions between bands are smeared by 0.1 eV, and their lifetimes, which would smooth peaks and dips, are left out.", "A reflectance is a flat surface's at normal incidence, and the colour is that of its mirror reflection in daylight. They and ε are means over polarisations. The film is free-standing and has that mean ε, and the sunlight is AM1.5G. The sphere is far smaller than the wavelength, and a value for a range is a mean over photon energy.", "The lowest plasmon is taken as the first energy at which ε₁ rises through zero with an ε₂ under 2, or under 5 if that zero is sharp. The strongest peak of energy loss can lie far higher."], "caution": "The crystal's structure or ground state is in some doubt; see the notes after the results.", "values": {"unscreened_plasma_energy_of_free_electrons_eV": 1.98, "least_unscreened_plasma_energy_over_polarisations_eV": 1.39, "polarisation_of_plasmon_and_onset": "along c", "lowest_plasmon_eV": 1.33, "interband_onset_eV": null, "width_of_clear_window_above_plasmon_eV": 0.82, "reflectance_percent": {"450 nm": 13, "550 nm": 14, "633 nm": 11, "650 nm": 10}, "permittivity_at_633_nm": {"ε1": 3.9, "ε2": 0.45}, "interband_ε2": {"0.5 eV": 20, "0.75 eV": 3.7, "1 eV": 0.99, "1.25 eV": 0.48, "1.5 eV": 0.15, "2 eV": 0.59, "3 eV": 1.3, "5 eV": 2.5}, "colour_CIELAB": {"L*": 43, "a*": -4, "b*": 1, "C*": 4}, "sunlight_absorbed_by_an_opaque_piece_percent": 74, "daylight_through_a_10_nm_film_percent": 84, "width_of_hyperbolic_range_eV": 0.0, "absorption_of_a_small_sphere_in_water_um2_per_um3": {"400 to 700 nm": 6.0, "700 to 1350 nm": 17}, "mean_interband_ε2_from_800_to_2500_nm": 3.2}, "structure": {"cell": {"a": 11.593, "c": 3.546}, "sites": [["Bi", "8h", 0.1571, 0.3448, 0], ["O", "8h", 0.0319, 0.665, 0], ["O", "8h", 0.2729, 0.6623, 0]], "relaxed_in": "r²SCAN", "starting_structure": "a calculated one from the Materials Project"}, "ground_state": {"method": "r²SCAN", "program": "dft", "energy_above_hull_meV_per_atom": 198, "magnetic_order": "none"}, "notes_on_the_results": {"notes": ["The free electrons' plasma energy is 1.98 eV (1.4 across c and 2.8 along c). The plasmon is given for light polarised along c, where the crystal conducts best. With the transitions between bands, the lowest plasmon lies at 1.33 eV, where that polarisation's ε₁ rises through zero and ε₂, with the free electrons' part, is 0.45. By axis, the lowest plasmons are: 1.26 eV (a zero at 0.20 eV is too damped) across c and 1.33 eV along c.", "Up to 8 eV, the mean ε₂ of the transitions between bands has local peaks of 1.7 at 2.6 eV and 7.7 at 6.3 eV. For light polarised along c, the ε₂ of the transitions between bands is already over 1 at 0.3 eV, the lowest energy that is looked at, so no onset is given. But it falls under 1 higher up. Counting only energies below 5 eV, it stays there longest from 0.73 eV, and that stretch ends at 2.16 eV. It stays under 1 from the plasmon up to 2.16 eV, which is a clear window of 0.82 eV.", "Between 0.5 and 5 eV, a small sphere of it in water absorbs with its most prominent peak at 1.03 eV, where its cross-section for each volume is 83 μm² per μm³ and ε is −3.5 + 0.92i for the polarisation that absorbs most. The sphere's plasmon needs ε₁ near −3.5 and a small ε₂.", "From 6.38 eV to 7.38 eV, ε₁ is negative for one polarisation and positive for another, and that is the widest of several such stretches. But to count as hyperbolic it has to be larger in size than ε₂ in both, and no such range is 0.05 eV wide. Within that stretch it comes nearest at 6.70 eV, where ε is 1.8 + 4.9i across c and −2.6 + 7.3i along c.", "The remaining notes are on the crystal's structure and ground state.", "Another structure of this formula, a measured one (COD 9009765) in space group C2/c, lies 198 meV per atom below the crystal.", "By the formula's charges, its Bi has a partly filled s shell, so in the real crystal those ions may split into two valences and open a gap. In our tests BaBiO₃, SrBiO₃ and BiO₂ were metals with one Bi site, but had gaps in lower forms with two."]}, "run_times": {"this_property": ["r²SCAN single point with independent-particle optics (12 atoms, 324 k-points, 162-point k-mesh for the optics, 125 bands, k·p interpolation between the k-points): 73 s on 4 vCPUs (AMD EPYC)."]}}